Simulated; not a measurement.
{"formula": "Bi3SbS6", "space_group": "P2_1/m", "property": "surface energy and band edges", "of": {"face": "(1 0 -2)", "termination": "S, with SbS at 0.41 Å beneath it as cut"}, "method": {"name": "r²SCAN+rVV10 on a slab, with HSE06 for the band edges that are marked so", "program": "dft", "known_error": "In our tests on ten faces, ionisation energies were on average 0.4 eV off in HSE06 and 0.8 in r²SCAN, and up to 1.1 and 1.7 too low (MgO), and seven faces' affinities 0.3 and 0.4 eV off on average, and up to 0.9 and 1.2; the surface energy is untested."}, "notes": ["The band edges are the crystal's own, and leave out the face's states in the gap.", "Layers, chains or molecules can stay where the learned potential left them, with forces under the limit, so the outer atoms' moves are unsure.", "The cut breaks 2.2 Bi–S (2.89 Å) bonds per nm², besides 2.2 Bi–S (3.21 Å) contacts, for the two new faces together.", "The slab is bare and stoichiometric. A learned potential (PET-OMat) chose its cut and starting positions, from which r²SCAN+rVV10 relaxed it, with its middle held. A reconstruction may have been missed.", "The remaining notes are on the crystal's structure and ground state.", "Without spin–orbit coupling, the gap in r²SCAN+rVV10 of a compound of Pb, Bi or Po can be far wider than the real one, as it is in PbTe and Bi₂Te₃.", "With spin–orbit coupling a gap in r²SCAN+rVV10 is usually too narrow, so it needn't be nearer the real one than the gap without."], "structure": {"cell": {"a": 11.704, "b": 3.963, "c": 11.736, "beta": 107.53}, "sites": [["Bi", "2e", 0.0379, 0.25, 0.335], ["Bi", "2e", 0.4245, 0.25, 0.8485], ["Bi", "2e", 0.6555, 0.25, 0.571], ["Sb", "2e", 0.8138, 0.25, 0.0152], ["S", "2e", 0.0436, 0.25, 0.8898], ["S", "2e", 0.2293, 0.25, 0.2636], ["S", "2e", 0.3933, 0.25, 0.0678], ["S", "2e", 0.4298, 0.25, 0.6042], ["S", "2e", 0.7494, 0.25, 0.2005], ["S", "2e", 0.8746, 0.25, 0.5114]], "relaxed_in": "r²SCAN+rVV10", "starting_structure": "a calculated one from the Alexandria database", "slab": {"atoms": 60, "thickness_A": 17.2, "surface_cell": {"a": 3.96, "b": 22.81, "gamma": 90.0}}}, "values": {"surface_energy_J_per_m2": 0.29, "ionisation_energy_eV": 5.82, "electron_affinity_eV": 4.62, "ionisation_energy_hse06_eV": 6.03, "electron_affinity_hse06_eV": 4.49, "gap_at_face_eV": 0.88, "filled_surface_states_above_valence_top_eV": 0.32, "tensile_surface_stress_averaged_over_directions_N_per_m": -0.2, "outer_atoms_move_out_from_slab_middle_A": {"S": 0.1}}, "ground_state": {"method": "r²SCAN+rVV10", "program": "dft", "energy_above_hull_meV_per_atom": 32, "magnetic_order": "none"}, "notes_on_the_results": {"notes": ["The values leave out spin–orbit coupling, which takes the crystal's gap from 1.20 to 0.90 eV, and can move both band edges."]}, "run_times": {"this_property": ["The learned potential PET-OMat, first guess at the structure, which DFT may not use (20 atoms): 9 s on 4 vCPUs (Intel Xeon).", "The learned potential PET-OMat, screening and relaxations of candidate slabs, 3 runs (at most 128 atoms): from 45 s (1 face) to 8.3 min (13 faces) on 16 vCPUs, summing to 10 min.", "r²SCAN+rVV10 relaxation in a fixed cell (40 atoms, 5 k-points, cell with vacuum, 6 steps): 46 s on 4 vCPUs (AMD EPYC 9R45).", "r²SCAN+rVV10 relaxation in a fixed cell, 5 runs (cell with vacuum): from 35 s (40 atoms, 10 k-points, 6 steps) to 69 s (60 atoms, 6 k-points, 8 steps) on 16 vCPUs (AMD EPYC), summing to 4.5 min.", "r²SCAN+rVV10 single point, 6 runs: from 12 s (20 atoms, 36 k-points) to 74 s (40 atoms, 16 k-points, cell with vacuum) on 4 vCPUs, summing to 3.8 min.", "r²SCAN+rVV10 single point, 7 runs (cell with vacuum): from 14 s (40 atoms, 4 k-points) to 56 s (60 atoms, 16 k-points) on 16 vCPUs (AMD EPYC), summing to 3.4 min.", "r²SCAN+rVV10 single point with band energies, 4 runs: from 7 s (20 atoms, 36 k-points, bands at 1 k-point) to 83 s (60 atoms, 16 k-points, bands at 15 k-points, cell with vacuum) on 16 vCPUs (AMD EPYC), summing to 3.8 min.", "r²SCAN+rVV10 single point with band energies (20 atoms, 18 k-points, bands at 1 k-point): 15 s on 4 vCPUs (AMD EPYC).", "HSE06 single point with band energies (20 atoms, 36 k-points, bands at 8 k-points): 38 s on 32 vCPUs (AMD EPYC).", "HSE06 single point, 3 runs (cell with vacuum): from 6.0 min (20 atoms, 8 k-points) to 21 min (40 atoms, 5 k-points) on 16 vCPUs (AMD EPYC), summing to 41 min.", "Together these used 17 vCPU-hours.", "These runs were for 3 cuts of its faces together."]}}